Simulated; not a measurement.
{"formula": "Ba(NH3)2(BH4)2", "space_group": "Pnc2", "property": "orbital make-up of the electronic states", "method": {"name": "r²SCAN+rVV10, with Löwdin's projections of the states", "program": "our DFT code", "known_error": "In our tests on 61 crystals, our DFT code and VASP agreed within 0.05 eV on a centre and 1 point on a share nine times in ten, but another choice of orbitals often changes a share by 10 to 60% of itself, and typically moves a centre by 0.1 eV, or by 0.3 for an early metal's d and 0.7 for a metal's p."}, "notes": ["Our DFT code projects the states on free atoms' orbitals, made orthogonal by Löwdin's method, and our own script averages over energy, so counts and shares are approximate.", "A shell's centre is the mean energy of the middle 80% of its filled states, over all its element's atoms, and its marks are the means around their 10% and 90% points. Its count includes its share of the bonds, so a formally empty shell has one too.", "What a shell has below the lowest energy that is counted, as in the 2s bands of N, O and F, is left out, so its count can be short.", "Energies are from the valence-band top, and states are counted down to −12 eV, or −17 for Ba 5p. A shell may have gaps between its marks, so its centre is a mean and needn't be a level. Weight in a distant band can pull a mark far out, and the centre too.", "The shares of the highest filled and the lowest empty state are means over any states that are degenerate with them. Those within 0.3 eV can differ, since a flatter band nearby can outweigh that state.", "The empty d shell of Ba is projected on for the shares, and not for the counts.", "The d shell of Ba is wide enough to take in part of the neighbours' states, so its weight in the filled states can be too high.", "These states are calculated without spin–orbit coupling, which would split Ba 5p.", "The remaining notes are on the crystal's structure and ground state.", "The gap in r²SCAN+rVV10 is typically 20 to 30% too narrow, by our tests."], "caution": "Some of these results are doubtful; see the notes after them.", "structure": {"cell": {"a": 6.652, "b": 6.598, "c": 8.256}, "sites": [["Ba", "2a", 0, 0, 0.0142], ["B", "4c", 0.2265, 0.2538, 0.2597], ["N", "4c", 0.3136, 0.6999, 0.0123], ["H", "4c", 0.1187, 0.1458, 0.6699], ["H", "4c", 0.1164, 0.1536, 0.3486], ["H", "4c", 0.2667, 0.5661, 0.964], ["H", "4c", 0.333, 0.1393, 0.1818], ["H", "4c", 0.3293, 0.1305, 0.8404], ["H", "4c", 0.3646, 0.6649, 0.125], ["H", "4c", 0.4387, 0.7596, 0.449]], "relaxed_in": "r²SCAN+rVV10", "starting_structure": "a measured one from the Crystallography Open Database"}, "values": {"filled_shells": {"Ba 5p": {"electrons_per_atom": 6.0, "centre_eV": -10.28, "lower_mark_eV": -10.5, "upper_mark_eV": -8.6}, "B 2p": {"electrons_per_atom": 2.9, "centre_eV": -1.13, "lower_mark_eV": -1.9, "upper_mark_eV": -0.6}, "N 2p": {"electrons_per_atom": 4.4, "centre_eV": -3.39, "lower_mark_eV": -5.3, "upper_mark_eV": -0.2}, "H 1s": {"electrons_per_atom": 0.8, "centre_eV": -3.07, "lower_mark_eV": -6.5, "upper_mark_eV": -0.7}}, "shares_within_0.3_eV_of_the_valence_band_top_percent": {"N 2p": 77, "H 1s": 7, "B 2p": 6, "Ba 5d": 1, "the rest": 9}, "shares_within_0.3_eV_of_the_conduction_band_bottom_percent": {"Ba 5d": 42, "H 1s": 15, "B 2p": 1, "N 2p": 1, "the rest": 41}, "shares_of_the_highest_filled_state_percent": {"N 2p": 81, "H 1s": 5, "B 2p": 5, "the rest": 9}, "shares_of_the_lowest_empty_state_percent": {"Ba 5d": 34, "H 1s": 16, "B 2p": 1, "N 2p": 1, "the rest": 47}}, "ground_state": {"method": "r²SCAN+rVV10", "program": "our DFT code", "energy_above_hull_meV_per_atom": 2, "magnetic_order": "none"}, "notes_on_the_results": {"notes": ["The highest energy at which Ba 5p holds most of the states is −10.05 eV, and the next band begins 3.05 eV above that.", "The rest of the states lies in shells that aren't named, such as most elements' outer s, or in no orbital, as between the atoms. At the conduction-band bottom it is so large that the named shells are a poor description. Most metals' empty p shells aren't projected on, so their neighbours' counts and shares take in part of that weight.", "The remaining notes are on the crystal's structure and ground state.", "Its volume ends 9% smaller than in the measured structure from which it began. The calculation leaves out thermal and zero-point expansion."]}, "run_times": {"this_property": ["Our DFT code, r²SCAN+rVV10 single point with density of states, 2 runs (38 atoms, 48 k-points, 567-point k-mesh for the density of states): 40 to 42 s each on 16 vCPUs (AMD EPYC).", "Of these, the runs added for the analysis of the shells (methods run: r²SCAN+rVV10) used 11 vCPU-minutes.", "Of these, the runs added for the analysis of the band edges (methods run: r²SCAN+rVV10) used 11 vCPU-minutes.", "A calculation may also rest on runs that weren't added for it."]}}